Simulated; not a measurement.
{"series": "XPS shifts: single H atoms in oxygen vacancies in amorphous In–Ga–Zn oxides in which Zn is 2/3 of the cations", "what_changes": "how much of the rest is Ga, in place of In, and the rate of cooling where the members' names differ in it", "about": "These values are gathered from the members' own records, and the series may have further members that aren't given here. A pair of members is compared in the methods that have both. The methods disagree on it if two put it in opposite orders, each by more than any stated margin, and it's otherwise too close to tell if one is within that margin. Signs are counted likewise. A percentage is null where the mean size is within the margin. Agreement between methods doesn't show that they're right.", "quantities": [{"quantity": "the mean over a film of the In 3d shift of a metal with a share of the trapped electrons at charge −1 (with two electrons trapped on metals), with the hole, in eV", "methods_and_checks": ["Plane-wave PAW DFT in VASP 6.6.1, with the potentials In_d, Ga_d_GW, Zn, O and H, at 450 eV, in a periodic amorphous cell of about 72 metal atoms, made self-consistent at the one k-point (¼, ¼, ¼). Each run begins with a rough one in PBEsol, which in a charged cell gives a BRMIX warning, as it starts from neutral atoms. Every run is a single point at a structure that r²SCAN relaxed in our DFT code, in a cell that a learned potential had quenched. A defect's structure is a minimum from a search about one site. It needn't be the lowest there, nor its charge the stable one. The cell has one defect for about 100 O, and a uniform background cancels any charge. Its O are matched to the perfect film's by the least movement, which also names any vacant site, and a distance from the defect is from the nearest of that site and its H. r²SCAN and LAK are meta-GGAs, and HSE06 is a screened hybrid. A shift is a core electron's binding energy, as XPS sees it, less its element's mean in the perfect cell. An initial-state shift has no hole, and is that of the depth of r²SCAN's 1s level, for the metals too. A shift with the hole comes from the cost in total energy of taking an electron from one atom's O 1s, In 3d, Ga 2p or Zn 2p shell and out of the cell, while the valence electrons relax, without spin, and the atoms and the other core electrons are held. That cost less the 1s level's depth is set against its mean over eight O, or two atoms of that metal, drawn at random from the perfect cell, and the difference is added to the initial-state shift. A defect's cell is aligned with the perfect one on the levels of the half of the atoms that lie furthest from the defect. The atoms described are any hydroxyl's O, the nearest metal to any H on metal and, where electrons are trapped, the nearby metal or pair of metals whose spheres gain most s electrons in r²SCAN. Beside an H, those must also match the metals that hold the electrons in our DFT code. If that leaves no O or no metal, the most changed one is added, which is that within 4 Å whose 1s level the defect moves most, up or down. In, Ga and Zn count as bonded to O within 2.65, 2.35 and 2.5 Å, and to H within 2.45, 2.2 and 2.25, and H to O within 1.3. An initial-state shift can have the wrong sign beside a defect: in our first 450 or so defects, r²SCAN's hole added 0.4 to 1.0 eV at a hydroxyl, and took 0.3 to 1.0 eV from a metal with trapped electrons, 0.2 ± 0.1 from a hydride's metal and 0.1 ± 0.2 from an O beside a vacancy. Beside a charged defect that was alone, with no free carriers, the shifts would be roughly 0.2 eV higher for each positive charge and lower for each negative one, which can be 100% of them, and that isn't added. The few drawn atoms leave the zero of the shifts with a hole unsure by about 0.04 eV, or 8% of a shift of 0.5 eV. In five defects' cells, a cutoff of 600 eV or four k-points moved r²SCAN's shifts by at most 0.01 eV, or 2% of their mean size. Between gases, such shifts were within about 5% of those of PySCF with all electrons, though each metal had only two or three gases. No larger cell was tried, and no second code has repeated a film. Against hydroxyls' measured O 1s shifts in eight crystalline hydroxides and oxyhydroxides, r²SCAN's were 14% (0.16 eV) off on average, mostly too small, which passes our bar of 25%. LAK's and HSE06's were 12% off. In amorphous InGaZnO₄, ZnGa₂O₄ and ZnAl₂O₄, seven separations of O 1s from a metal's line, less the same in that metal's own oxide, were 92% (0.23 eV) off in r²SCAN, which misses that bar, though the sources themselves scatter by 0.1 to 0.3 eV. The shifts of metal–metal bonds in GaSe and InSe had the right sign and were 33% too small, but are too few for a test. No shift at a vacancy or a hydride was checked. Sites with no such form, which can be most of them, give no value. Two sites that lead to one form count once, and a quantity is over those that have it in all its methods. The methods share their atoms, so they can agree on a difference that is only the sample's scatter."], "members": [{"member": "In:Ga:Zn = 1:0:2, cooled at 10 K/ps", "note": "Over 21 values, with a standard error of about 0.05. In 20, the form is shallow in r²SCAN, and may ionise in a larger cell. In 21, the form is of a sort that in HSE06 is almost never as stable as charge +1, except in Ga-rich films with no In. In 8, the form lies over another that a wider search found at its site. In 4, the form leaves a lasting rearrangement of the film.", "r²SCAN": -0.45, "LAK": -0.48, "HSE06": -0.53}, {"member": "In:Ga:Zn = 1:1:4, cooled at 10 K/ps", "note": "Over 15 values, with a standard error of about 0.07. In 9, the form is shallow in r²SCAN, and may ionise in a larger cell. In 6, the form lies over another that a wider search found at its site. In 15, the form is of a sort that in HSE06 is almost never as stable as charge +1, except in Ga-rich films with no In. In 4, the form leaves a lasting rearrangement of the film.", "r²SCAN": -0.51, "LAK": -0.54, "HSE06": -0.57}], "agreement": {"margin": 0.1, "all methods": {"on_each_member's_sign": {"agree": 2, "disagree": 0}, "on_each_pair's_order": {"agree": 0, "disagree": 0, "too_close_to_tell": 1}}, "LAK against r²SCAN": {"on_each_member's_sign": {"agree": 2, "disagree": 0}, "on_each_pair's_order": {"agree": 0, "disagree": 0, "too_close_to_tell": 1}, "mean_difference": -0.03, "mean_absolute_difference_as_percent_of_the_mean_size": 6.2, "mean_absolute_difference_in_changes_between_members_as_percent_of_their_mean_size": null}, "HSE06 against r²SCAN": {"on_each_member's_sign": {"agree": 2, "disagree": 0}, "on_each_pair's_order": {"agree": 0, "disagree": 0, "too_close_to_tell": 1}, "mean_difference": -0.07, "mean_absolute_difference_as_percent_of_the_mean_size": 14.6, "mean_absolute_difference_in_changes_between_members_as_percent_of_their_mean_size": null}}}, {"quantity": "the mean over a film of the O 1s shift of the most changed O within 4 Å at charge +1, with the hole, in eV", "methods_and_checks": ["Plane-wave PAW DFT in VASP 6.6.1, with the potentials In_d, Ga_d_GW, Zn, O and H, at 450 eV, in a periodic amorphous cell of about 72 metal atoms, made self-consistent at the one k-point (¼, ¼, ¼). Each run begins with a rough one in PBEsol, which in a charged cell gives a BRMIX warning, as it starts from neutral atoms. Every run is a single point at a structure that r²SCAN relaxed in our DFT code, in a cell that a learned potential had quenched. A defect's structure is a minimum from a search about one site. It needn't be the lowest there, nor its charge the stable one. The cell has one defect for about 100 O, and a uniform background cancels any charge. Its O are matched to the perfect film's by the least movement, which also names any vacant site, and a distance from the defect is from the nearest of that site and its H. r²SCAN and LAK are meta-GGAs, and HSE06 is a screened hybrid. A shift is a core electron's binding energy, as XPS sees it, less its element's mean in the perfect cell. An initial-state shift has no hole, and is that of the depth of r²SCAN's 1s level, for the metals too. A shift with the hole comes from the cost in total energy of taking an electron from one atom's O 1s, In 3d, Ga 2p or Zn 2p shell and out of the cell, while the valence electrons relax, without spin, and the atoms and the other core electrons are held. That cost less the 1s level's depth is set against its mean over eight O, or two atoms of that metal, drawn at random from the perfect cell, and the difference is added to the initial-state shift. A defect's cell is aligned with the perfect one on the levels of the half of the atoms that lie furthest from the defect. The atoms described are any hydroxyl's O, the nearest metal to any H on metal and, where electrons are trapped, the nearby metal or pair of metals whose spheres gain most s electrons in r²SCAN. Beside an H, those must also match the metals that hold the electrons in our DFT code. If that leaves no O or no metal, the most changed one is added, which is that within 4 Å whose 1s level the defect moves most, up or down. In, Ga and Zn count as bonded to O within 2.65, 2.35 and 2.5 Å, and to H within 2.45, 2.2 and 2.25, and H to O within 1.3. An initial-state shift can have the wrong sign beside a defect: in our first 450 or so defects, r²SCAN's hole added 0.4 to 1.0 eV at a hydroxyl, and took 0.3 to 1.0 eV from a metal with trapped electrons, 0.2 ± 0.1 from a hydride's metal and 0.1 ± 0.2 from an O beside a vacancy. Beside a charged defect that was alone, with no free carriers, the shifts would be roughly 0.2 eV higher for each positive charge and lower for each negative one, which can be 100% of them, and that isn't added. The few drawn atoms leave the zero of the shifts with a hole unsure by about 0.04 eV, or 8% of a shift of 0.5 eV. In five defects' cells, a cutoff of 600 eV or four k-points moved r²SCAN's shifts by at most 0.01 eV, or 2% of their mean size. Between gases, such shifts were within about 5% of those of PySCF with all electrons, though each metal had only two or three gases. No larger cell was tried, and no second code has repeated a film. Against hydroxyls' measured O 1s shifts in eight crystalline hydroxides and oxyhydroxides, r²SCAN's were 14% (0.16 eV) off on average, mostly too small, which passes our bar of 25%. LAK's and HSE06's were 12% off. In amorphous InGaZnO₄, ZnGa₂O₄ and ZnAl₂O₄, seven separations of O 1s from a metal's line, less the same in that metal's own oxide, were 92% (0.23 eV) off in r²SCAN, which misses that bar, though the sources themselves scatter by 0.1 to 0.3 eV. The shifts of metal–metal bonds in GaSe and InSe had the right sign and were 33% too small, but are too few for a test. No shift at a vacancy or a hydride was checked. Sites with no such form, which can be most of them, give no value. Two sites that lead to one form count once, and a quantity is over those that have it in all its methods. The methods share their atoms, so they can agree on a difference that is only the sample's scatter."], "members": [{"member": "In:Ga:Zn = 1:0:2, cooled at 10 K/ps", "note": "Over 21 values, with a standard error of about 0.06. In 4, the form leaves a lasting rearrangement of the film.", "r²SCAN": 0.06, "LAK": 0.06, "HSE06": 0.07}, {"member": "In:Ga:Zn = 1:1:4, cooled at 10 K/ps", "note": "Over 18 values, with a standard error of about 0.10. In 4, the form leaves a lasting rearrangement of the film.", "r²SCAN": 0.28, "LAK": 0.29, "HSE06": 0.3}, {"member": "In:Ga:Zn = 0:1:2, cooled at 30 K/ps", "note": "Over 21 values, with a standard error of about 0.08. In 7, the form leaves a lasting rearrangement of the film. In 1, the form lies over another that a wider search found at its site.", "LAK": 0.2}]}, {"quantity": "the mean over a film of the O 1s shift of the most changed O within 4 Å at charge −1 (with two electrons trapped on metals), with the hole, in eV", "methods_and_checks": ["Plane-wave PAW DFT in VASP 6.6.1, with the potentials In_d, Ga_d_GW, Zn, O and H, at 450 eV, in a periodic amorphous cell of about 72 metal atoms, made self-consistent at the one k-point (¼, ¼, ¼). Each run begins with a rough one in PBEsol, which in a charged cell gives a BRMIX warning, as it starts from neutral atoms. Every run is a single point at a structure that r²SCAN relaxed in our DFT code, in a cell that a learned potential had quenched. A defect's structure is a minimum from a search about one site. It needn't be the lowest there, nor its charge the stable one. The cell has one defect for about 100 O, and a uniform background cancels any charge. Its O are matched to the perfect film's by the least movement, which also names any vacant site, and a distance from the defect is from the nearest of that site and its H. r²SCAN and LAK are meta-GGAs, and HSE06 is a screened hybrid. A shift is a core electron's binding energy, as XPS sees it, less its element's mean in the perfect cell. An initial-state shift has no hole, and is that of the depth of r²SCAN's 1s level, for the metals too. A shift with the hole comes from the cost in total energy of taking an electron from one atom's O 1s, In 3d, Ga 2p or Zn 2p shell and out of the cell, while the valence electrons relax, without spin, and the atoms and the other core electrons are held. That cost less the 1s level's depth is set against its mean over eight O, or two atoms of that metal, drawn at random from the perfect cell, and the difference is added to the initial-state shift. A defect's cell is aligned with the perfect one on the levels of the half of the atoms that lie furthest from the defect. The atoms described are any hydroxyl's O, the nearest metal to any H on metal and, where electrons are trapped, the nearby metal or pair of metals whose spheres gain most s electrons in r²SCAN. Beside an H, those must also match the metals that hold the electrons in our DFT code. If that leaves no O or no metal, the most changed one is added, which is that within 4 Å whose 1s level the defect moves most, up or down. In, Ga and Zn count as bonded to O within 2.65, 2.35 and 2.5 Å, and to H within 2.45, 2.2 and 2.25, and H to O within 1.3. An initial-state shift can have the wrong sign beside a defect: in our first 450 or so defects, r²SCAN's hole added 0.4 to 1.0 eV at a hydroxyl, and took 0.3 to 1.0 eV from a metal with trapped electrons, 0.2 ± 0.1 from a hydride's metal and 0.1 ± 0.2 from an O beside a vacancy. Beside a charged defect that was alone, with no free carriers, the shifts would be roughly 0.2 eV higher for each positive charge and lower for each negative one, which can be 100% of them, and that isn't added. The few drawn atoms leave the zero of the shifts with a hole unsure by about 0.04 eV, or 8% of a shift of 0.5 eV. In five defects' cells, a cutoff of 600 eV or four k-points moved r²SCAN's shifts by at most 0.01 eV, or 2% of their mean size. Between gases, such shifts were within about 5% of those of PySCF with all electrons, though each metal had only two or three gases. No larger cell was tried, and no second code has repeated a film. Against hydroxyls' measured O 1s shifts in eight crystalline hydroxides and oxyhydroxides, r²SCAN's were 14% (0.16 eV) off on average, mostly too small, which passes our bar of 25%. LAK's and HSE06's were 12% off. In amorphous InGaZnO₄, ZnGa₂O₄ and ZnAl₂O₄, seven separations of O 1s from a metal's line, less the same in that metal's own oxide, were 92% (0.23 eV) off in r²SCAN, which misses that bar, though the sources themselves scatter by 0.1 to 0.3 eV. The shifts of metal–metal bonds in GaSe and InSe had the right sign and were 33% too small, but are too few for a test. No shift at a vacancy or a hydride was checked. Sites with no such form, which can be most of them, give no value. Two sites that lead to one form count once, and a quantity is over those that have it in all its methods. The methods share their atoms, so they can agree on a difference that is only the sample's scatter."], "members": [{"member": "In:Ga:Zn = 1:0:2, cooled at 10 K/ps", "note": "Over 24 values, with a standard error of about 0.09. In 22, the form is shallow in r²SCAN, and may ionise in a larger cell. In 24, the form is of a sort that in HSE06 is almost never as stable as charge +1, except in Ga-rich films with no In. In 9, the form lies over another that a wider search found at its site. In 4, the form leaves a lasting rearrangement of the film."}, {"member": "In:Ga:Zn = 1:1:4, cooled at 10 K/ps", "note": "Over 22 values, with a standard error of about 0.12. In 13, the form is shallow in r²SCAN, and may ionise in a larger cell. In 9, the form lies over another that a wider search found at its site. In 22, the form is of a sort that in HSE06 is almost never as stable as charge +1, except in Ga-rich films with no In. In 6, the form leaves a lasting rearrangement of the film.", "r²SCAN": -0.38, "LAK": -0.41, "HSE06": -0.42}, {"member": "In:Ga:Zn = 0:1:2, cooled at 30 K/ps", "note": "Over 23 values, with a standard error of about 0.07. In 12, the form lies over another that a wider search found at its site. In 23, the form is of a sort that in HSE06 is almost never as stable as charge +1, except in Ga-rich films with no In. In 6, the form is shallow in r²SCAN, and may ionise in a larger cell. In 3, the form leaves a lasting rearrangement of the film.", "r²SCAN": -0.34, "LAK": -0.36, "HSE06": -0.37}]}, {"quantity": "the mean over a film of the Zn 2p shift of a metal with a share of the trapped electrons at charge −1 (with two electrons trapped on metals), with the hole, in eV", "methods_and_checks": ["Plane-wave PAW DFT in VASP 6.6.1, with the potentials In_d, Ga_d_GW, Zn, O and H, at 450 eV, in a periodic amorphous cell of about 72 metal atoms, made self-consistent at the one k-point (¼, ¼, ¼). Each run begins with a rough one in PBEsol, which in a charged cell gives a BRMIX warning, as it starts from neutral atoms. Every run is a single point at a structure that r²SCAN relaxed in our DFT code, in a cell that a learned potential had quenched. A defect's structure is a minimum from a search about one site. It needn't be the lowest there, nor its charge the stable one. The cell has one defect for about 100 O, and a uniform background cancels any charge. Its O are matched to the perfect film's by the least movement, which also names any vacant site, and a distance from the defect is from the nearest of that site and its H. r²SCAN and LAK are meta-GGAs, and HSE06 is a screened hybrid. A shift is a core electron's binding energy, as XPS sees it, less its element's mean in the perfect cell. An initial-state shift has no hole, and is that of the depth of r²SCAN's 1s level, for the metals too. A shift with the hole comes from the cost in total energy of taking an electron from one atom's O 1s, In 3d, Ga 2p or Zn 2p shell and out of the cell, while the valence electrons relax, without spin, and the atoms and the other core electrons are held. That cost less the 1s level's depth is set against its mean over eight O, or two atoms of that metal, drawn at random from the perfect cell, and the difference is added to the initial-state shift. A defect's cell is aligned with the perfect one on the levels of the half of the atoms that lie furthest from the defect. The atoms described are any hydroxyl's O, the nearest metal to any H on metal and, where electrons are trapped, the nearby metal or pair of metals whose spheres gain most s electrons in r²SCAN. Beside an H, those must also match the metals that hold the electrons in our DFT code. If that leaves no O or no metal, the most changed one is added, which is that within 4 Å whose 1s level the defect moves most, up or down. In, Ga and Zn count as bonded to O within 2.65, 2.35 and 2.5 Å, and to H within 2.45, 2.2 and 2.25, and H to O within 1.3. An initial-state shift can have the wrong sign beside a defect: in our first 450 or so defects, r²SCAN's hole added 0.4 to 1.0 eV at a hydroxyl, and took 0.3 to 1.0 eV from a metal with trapped electrons, 0.2 ± 0.1 from a hydride's metal and 0.1 ± 0.2 from an O beside a vacancy. Beside a charged defect that was alone, with no free carriers, the shifts would be roughly 0.2 eV higher for each positive charge and lower for each negative one, which can be 100% of them, and that isn't added. The few drawn atoms leave the zero of the shifts with a hole unsure by about 0.04 eV, or 8% of a shift of 0.5 eV. In five defects' cells, a cutoff of 600 eV or four k-points moved r²SCAN's shifts by at most 0.01 eV, or 2% of their mean size. Between gases, such shifts were within about 5% of those of PySCF with all electrons, though each metal had only two or three gases. No larger cell was tried, and no second code has repeated a film. Against hydroxyls' measured O 1s shifts in eight crystalline hydroxides and oxyhydroxides, r²SCAN's were 14% (0.16 eV) off on average, mostly too small, which passes our bar of 25%. LAK's and HSE06's were 12% off. In amorphous InGaZnO₄, ZnGa₂O₄ and ZnAl₂O₄, seven separations of O 1s from a metal's line, less the same in that metal's own oxide, were 92% (0.23 eV) off in r²SCAN, which misses that bar, though the sources themselves scatter by 0.1 to 0.3 eV. The shifts of metal–metal bonds in GaSe and InSe had the right sign and were 33% too small, but are too few for a test. No shift at a vacancy or a hydride was checked. Sites with no such form, which can be most of them, give no value. Two sites that lead to one form count once, and a quantity is over those that have it in all its methods. The methods share their atoms, so they can agree on a difference that is only the sample's scatter."], "members": [{"member": "In:Ga:Zn = 1:0:2, cooled at 10 K/ps", "note": "Over 19 values, with a standard error of about 0.07. In 17, the form is shallow in r²SCAN, and may ionise in a larger cell. In 19, the form is of a sort that in HSE06 is almost never as stable as charge +1, except in Ga-rich films with no In. In 2, the form leaves a lasting rearrangement of the film. In 8, the form lies over another that a wider search found at its site.", "r²SCAN": 0.01, "LAK": -0.05, "HSE06": -0.07}, {"member": "In:Ga:Zn = 1:1:4, cooled at 10 K/ps", "note": "Over 14 values, with a standard error of about 0.05. In 10, the form is shallow in r²SCAN, and may ionise in a larger cell. In 6, the form lies over another that a wider search found at its site. In 14, the form is of a sort that in HSE06 is almost never as stable as charge +1, except in Ga-rich films with no In. In 5, the form leaves a lasting rearrangement of the film.", "r²SCAN": 0.02, "LAK": -0.02, "HSE06": -0.04}, {"member": "In:Ga:Zn = 0:1:2, cooled at 30 K/ps", "note": "Over 25 values, with a standard error of about 0.07. In 16, the form lies over another that a wider search found at its site. In 25, the form is of a sort that in HSE06 is almost never as stable as charge +1, except in Ga-rich films with no In. In 2, the form leaves a lasting rearrangement of the film. In 6, the form is shallow in r²SCAN, and may ionise in a larger cell.", "r²SCAN": -0.09, "HSE06": -0.16}]}, {"quantity": "the mean over a film of the Zn 2p shift of the nearest metal to an H on metal at charge +1, with the hole, in eV", "methods_and_checks": ["Plane-wave PAW DFT in VASP 6.6.1, with the potentials In_d, Ga_d_GW, Zn, O and H, at 450 eV, in a periodic amorphous cell of about 72 metal atoms, made self-consistent at the one k-point (¼, ¼, ¼). Each run begins with a rough one in PBEsol, which in a charged cell gives a BRMIX warning, as it starts from neutral atoms. Every run is a single point at a structure that r²SCAN relaxed in our DFT code, in a cell that a learned potential had quenched. A defect's structure is a minimum from a search about one site. It needn't be the lowest there, nor its charge the stable one. The cell has one defect for about 100 O, and a uniform background cancels any charge. Its O are matched to the perfect film's by the least movement, which also names any vacant site, and a distance from the defect is from the nearest of that site and its H. r²SCAN and LAK are meta-GGAs, and HSE06 is a screened hybrid. A shift is a core electron's binding energy, as XPS sees it, less its element's mean in the perfect cell. An initial-state shift has no hole, and is that of the depth of r²SCAN's 1s level, for the metals too. A shift with the hole comes from the cost in total energy of taking an electron from one atom's O 1s, In 3d, Ga 2p or Zn 2p shell and out of the cell, while the valence electrons relax, without spin, and the atoms and the other core electrons are held. That cost less the 1s level's depth is set against its mean over eight O, or two atoms of that metal, drawn at random from the perfect cell, and the difference is added to the initial-state shift. A defect's cell is aligned with the perfect one on the levels of the half of the atoms that lie furthest from the defect. The atoms described are any hydroxyl's O, the nearest metal to any H on metal and, where electrons are trapped, the nearby metal or pair of metals whose spheres gain most s electrons in r²SCAN. Beside an H, those must also match the metals that hold the electrons in our DFT code. If that leaves no O or no metal, the most changed one is added, which is that within 4 Å whose 1s level the defect moves most, up or down. In, Ga and Zn count as bonded to O within 2.65, 2.35 and 2.5 Å, and to H within 2.45, 2.2 and 2.25, and H to O within 1.3. An initial-state shift can have the wrong sign beside a defect: in our first 450 or so defects, r²SCAN's hole added 0.4 to 1.0 eV at a hydroxyl, and took 0.3 to 1.0 eV from a metal with trapped electrons, 0.2 ± 0.1 from a hydride's metal and 0.1 ± 0.2 from an O beside a vacancy. Beside a charged defect that was alone, with no free carriers, the shifts would be roughly 0.2 eV higher for each positive charge and lower for each negative one, which can be 100% of them, and that isn't added. The few drawn atoms leave the zero of the shifts with a hole unsure by about 0.04 eV, or 8% of a shift of 0.5 eV. In five defects' cells, a cutoff of 600 eV or four k-points moved r²SCAN's shifts by at most 0.01 eV, or 2% of their mean size. Between gases, such shifts were within about 5% of those of PySCF with all electrons, though each metal had only two or three gases. No larger cell was tried, and no second code has repeated a film. Against hydroxyls' measured O 1s shifts in eight crystalline hydroxides and oxyhydroxides, r²SCAN's were 14% (0.16 eV) off on average, mostly too small, which passes our bar of 25%. LAK's and HSE06's were 12% off. In amorphous InGaZnO₄, ZnGa₂O₄ and ZnAl₂O₄, seven separations of O 1s from a metal's line, less the same in that metal's own oxide, were 92% (0.23 eV) off in r²SCAN, which misses that bar, though the sources themselves scatter by 0.1 to 0.3 eV. The shifts of metal–metal bonds in GaSe and InSe had the right sign and were 33% too small, but are too few for a test. No shift at a vacancy or a hydride was checked. Sites with no such form, which can be most of them, give no value. Two sites that lead to one form count once, and a quantity is over those that have it in all its methods. The methods share their atoms, so they can agree on a difference that is only the sample's scatter."], "members": [{"member": "In:Ga:Zn = 1:0:2, cooled at 10 K/ps", "note": "Over 18 values, with a standard error of about 0.05. In 4, the form leaves a lasting rearrangement of the film.", "r²SCAN": 0.36, "LAK": 0.33, "HSE06": 0.36}, {"member": "In:Ga:Zn = 1:1:4, cooled at 10 K/ps", "note": "Over 9 values, with a standard error of about 0.10. In 2, the form leaves a lasting rearrangement of the film.", "r²SCAN": 0.46, "LAK": 0.44, "HSE06": 0.48}, {"member": "In:Ga:Zn = 0:1:2, cooled at 30 K/ps", "note": "Over 5 values, with a standard error of about 0.09. In 2, the form leaves a lasting rearrangement of the film. In 1, the form lies over another that a wider search found at its site.", "r²SCAN": 0.27, "HSE06": 0.27}]}, {"quantity": "the mean over a film of the Zn 2p shift of the nearest metal to an H on metal at charge −1 (with two electrons trapped on metals), with the hole, in eV", "methods_and_checks": ["Plane-wave PAW DFT in VASP 6.6.1, with the potentials In_d, Ga_d_GW, Zn, O and H, at 450 eV, in a periodic amorphous cell of about 72 metal atoms, made self-consistent at the one k-point (¼, ¼, ¼). Each run begins with a rough one in PBEsol, which in a charged cell gives a BRMIX warning, as it starts from neutral atoms. Every run is a single point at a structure that r²SCAN relaxed in our DFT code, in a cell that a learned potential had quenched. A defect's structure is a minimum from a search about one site. It needn't be the lowest there, nor its charge the stable one. The cell has one defect for about 100 O, and a uniform background cancels any charge. Its O are matched to the perfect film's by the least movement, which also names any vacant site, and a distance from the defect is from the nearest of that site and its H. r²SCAN and LAK are meta-GGAs, and HSE06 is a screened hybrid. A shift is a core electron's binding energy, as XPS sees it, less its element's mean in the perfect cell. An initial-state shift has no hole, and is that of the depth of r²SCAN's 1s level, for the metals too. A shift with the hole comes from the cost in total energy of taking an electron from one atom's O 1s, In 3d, Ga 2p or Zn 2p shell and out of the cell, while the valence electrons relax, without spin, and the atoms and the other core electrons are held. That cost less the 1s level's depth is set against its mean over eight O, or two atoms of that metal, drawn at random from the perfect cell, and the difference is added to the initial-state shift. A defect's cell is aligned with the perfect one on the levels of the half of the atoms that lie furthest from the defect. The atoms described are any hydroxyl's O, the nearest metal to any H on metal and, where electrons are trapped, the nearby metal or pair of metals whose spheres gain most s electrons in r²SCAN. Beside an H, those must also match the metals that hold the electrons in our DFT code. If that leaves no O or no metal, the most changed one is added, which is that within 4 Å whose 1s level the defect moves most, up or down. In, Ga and Zn count as bonded to O within 2.65, 2.35 and 2.5 Å, and to H within 2.45, 2.2 and 2.25, and H to O within 1.3. An initial-state shift can have the wrong sign beside a defect: in our first 450 or so defects, r²SCAN's hole added 0.4 to 1.0 eV at a hydroxyl, and took 0.3 to 1.0 eV from a metal with trapped electrons, 0.2 ± 0.1 from a hydride's metal and 0.1 ± 0.2 from an O beside a vacancy. Beside a charged defect that was alone, with no free carriers, the shifts would be roughly 0.2 eV higher for each positive charge and lower for each negative one, which can be 100% of them, and that isn't added. The few drawn atoms leave the zero of the shifts with a hole unsure by about 0.04 eV, or 8% of a shift of 0.5 eV. In five defects' cells, a cutoff of 600 eV or four k-points moved r²SCAN's shifts by at most 0.01 eV, or 2% of their mean size. Between gases, such shifts were within about 5% of those of PySCF with all electrons, though each metal had only two or three gases. No larger cell was tried, and no second code has repeated a film. Against hydroxyls' measured O 1s shifts in eight crystalline hydroxides and oxyhydroxides, r²SCAN's were 14% (0.16 eV) off on average, mostly too small, which passes our bar of 25%. LAK's and HSE06's were 12% off. In amorphous InGaZnO₄, ZnGa₂O₄ and ZnAl₂O₄, seven separations of O 1s from a metal's line, less the same in that metal's own oxide, were 92% (0.23 eV) off in r²SCAN, which misses that bar, though the sources themselves scatter by 0.1 to 0.3 eV. The shifts of metal–metal bonds in GaSe and InSe had the right sign and were 33% too small, but are too few for a test. No shift at a vacancy or a hydride was checked. Sites with no such form, which can be most of them, give no value. Two sites that lead to one form count once, and a quantity is over those that have it in all its methods. The methods share their atoms, so they can agree on a difference that is only the sample's scatter."], "members": [{"member": "In:Ga:Zn = 1:0:2, cooled at 10 K/ps", "note": "Over 23 values, with a standard error of about 0.04. In 21, the form is shallow in r²SCAN, and may ionise in a larger cell. In 23, the form is of a sort that in HSE06 is almost never as stable as charge +1, except in Ga-rich films with no In. In 8, the form lies over another that a wider search found at its site. In 4, the form leaves a lasting rearrangement of the film.", "r²SCAN": 0.13, "LAK": 0.09, "HSE06": 0.1}, {"member": "In:Ga:Zn = 1:1:4, cooled at 10 K/ps", "note": "Over 16 values, with a standard error of about 0.07. In 9, the form is shallow in r²SCAN, and may ionise in a larger cell. In 7, the form lies over another that a wider search found at its site. In 16, the form is of a sort that in HSE06 is almost never as stable as charge +1, except in Ga-rich films with no In. In 4, the form leaves a lasting rearrangement of the film."}, {"member": "In:Ga:Zn = 0:1:2, cooled at 30 K/ps", "note": "Over 13 values, with a standard error of about 0.05. In 4, the form is shallow in r²SCAN, and may ionise in a larger cell. In 13, the form is of a sort that in HSE06 is almost never as stable as charge +1, except in Ga-rich films with no In. In 7, the form lies over another that a wider search found at its site. In 2, the form leaves a lasting rearrangement of the film.", "r²SCAN": -0.03, "LAK": -0.06, "HSE06": -0.08}]}, {"quantity": "the mean over a film of the change from the perfect film in the mean initial-state shift of the O within 4 Å of the defect at charge +1, in eV", "methods_and_checks": ["Plane-wave PAW DFT in VASP 6.6.1, with the potentials In_d, Ga_d_GW, Zn, O and H, at 450 eV, in a periodic amorphous cell of about 72 metal atoms, made self-consistent at the one k-point (¼, ¼, ¼). Each run begins with a rough one in PBEsol, which in a charged cell gives a BRMIX warning, as it starts from neutral atoms. Every run is a single point at a structure that r²SCAN relaxed in our DFT code, in a cell that a learned potential had quenched. A defect's structure is a minimum from a search about one site. It needn't be the lowest there, nor its charge the stable one. The cell has one defect for about 100 O, and a uniform background cancels any charge. Its O are matched to the perfect film's by the least movement, which also names any vacant site, and a distance from the defect is from the nearest of that site and its H. r²SCAN and LAK are meta-GGAs, and HSE06 is a screened hybrid. A shift is a core electron's binding energy, as XPS sees it, less its element's mean in the perfect cell. An initial-state shift has no hole, and is that of the depth of r²SCAN's 1s level, for the metals too. A shift with the hole comes from the cost in total energy of taking an electron from one atom's O 1s, In 3d, Ga 2p or Zn 2p shell and out of the cell, while the valence electrons relax, without spin, and the atoms and the other core electrons are held. That cost less the 1s level's depth is set against its mean over eight O, or two atoms of that metal, drawn at random from the perfect cell, and the difference is added to the initial-state shift. A defect's cell is aligned with the perfect one on the levels of the half of the atoms that lie furthest from the defect. The atoms described are any hydroxyl's O, the nearest metal to any H on metal and, where electrons are trapped, the nearby metal or pair of metals whose spheres gain most s electrons in r²SCAN. Beside an H, those must also match the metals that hold the electrons in our DFT code. If that leaves no O or no metal, the most changed one is added, which is that within 4 Å whose 1s level the defect moves most, up or down. In, Ga and Zn count as bonded to O within 2.65, 2.35 and 2.5 Å, and to H within 2.45, 2.2 and 2.25, and H to O within 1.3. An initial-state shift can have the wrong sign beside a defect: in our first 450 or so defects, r²SCAN's hole added 0.4 to 1.0 eV at a hydroxyl, and took 0.3 to 1.0 eV from a metal with trapped electrons, 0.2 ± 0.1 from a hydride's metal and 0.1 ± 0.2 from an O beside a vacancy. Beside a charged defect that was alone, with no free carriers, the shifts would be roughly 0.2 eV higher for each positive charge and lower for each negative one, which can be 100% of them, and that isn't added. The few drawn atoms leave the zero of the shifts with a hole unsure by about 0.04 eV, or 8% of a shift of 0.5 eV. In five defects' cells, a cutoff of 600 eV or four k-points moved r²SCAN's shifts by at most 0.01 eV, or 2% of their mean size. Between gases, such shifts were within about 5% of those of PySCF with all electrons, though each metal had only two or three gases. No larger cell was tried, and no second code has repeated a film. Against hydroxyls' measured O 1s shifts in eight crystalline hydroxides and oxyhydroxides, r²SCAN's were 14% (0.16 eV) off on average, mostly too small, which passes our bar of 25%. LAK's and HSE06's were 12% off. In amorphous InGaZnO₄, ZnGa₂O₄ and ZnAl₂O₄, seven separations of O 1s from a metal's line, less the same in that metal's own oxide, were 92% (0.23 eV) off in r²SCAN, which misses that bar, though the sources themselves scatter by 0.1 to 0.3 eV. The shifts of metal–metal bonds in GaSe and InSe had the right sign and were 33% too small, but are too few for a test. No shift at a vacancy or a hydride was checked. Sites with no such form, which can be most of them, give no value. Two sites that lead to one form count once, and a quantity is over those that have it in all its methods. The methods share their atoms, so they can agree on a difference that is only the sample's scatter."], "members": [{"member": "In:Ga:Zn = 1:0:2, cooled at 10 K/ps", "note": "Over 21 values, with a standard error of about 0.02. In 4, the form leaves a lasting rearrangement of the film.", "r²SCAN": 0.05}, {"member": "In:Ga:Zn = 1:1:4, cooled at 10 K/ps", "note": "Over 18 values, with a standard error of about 0.03. In 4, the form leaves a lasting rearrangement of the film.", "r²SCAN": 0.12}, {"member": "In:Ga:Zn = 0:1:2, cooled at 30 K/ps", "note": "Over 21 values, with a standard error of about 0.03. In 7, the form leaves a lasting rearrangement of the film. In 1, the form lies over another that a wider search found at its site.", "r²SCAN": 0.08}]}, {"quantity": "the mean over a film of the change from the perfect film in the mean initial-state shift of the O within 4 Å of the defect at charge −1 (with two electrons trapped on metals), in eV", "methods_and_checks": ["Plane-wave PAW DFT in VASP 6.6.1, with the potentials In_d, Ga_d_GW, Zn, O and H, at 450 eV, in a periodic amorphous cell of about 72 metal atoms, made self-consistent at the one k-point (¼, ¼, ¼). Each run begins with a rough one in PBEsol, which in a charged cell gives a BRMIX warning, as it starts from neutral atoms. Every run is a single point at a structure that r²SCAN relaxed in our DFT code, in a cell that a learned potential had quenched. A defect's structure is a minimum from a search about one site. It needn't be the lowest there, nor its charge the stable one. The cell has one defect for about 100 O, and a uniform background cancels any charge. Its O are matched to the perfect film's by the least movement, which also names any vacant site, and a distance from the defect is from the nearest of that site and its H. r²SCAN and LAK are meta-GGAs, and HSE06 is a screened hybrid. A shift is a core electron's binding energy, as XPS sees it, less its element's mean in the perfect cell. An initial-state shift has no hole, and is that of the depth of r²SCAN's 1s level, for the metals too. A shift with the hole comes from the cost in total energy of taking an electron from one atom's O 1s, In 3d, Ga 2p or Zn 2p shell and out of the cell, while the valence electrons relax, without spin, and the atoms and the other core electrons are held. That cost less the 1s level's depth is set against its mean over eight O, or two atoms of that metal, drawn at random from the perfect cell, and the difference is added to the initial-state shift. A defect's cell is aligned with the perfect one on the levels of the half of the atoms that lie furthest from the defect. The atoms described are any hydroxyl's O, the nearest metal to any H on metal and, where electrons are trapped, the nearby metal or pair of metals whose spheres gain most s electrons in r²SCAN. Beside an H, those must also match the metals that hold the electrons in our DFT code. If that leaves no O or no metal, the most changed one is added, which is that within 4 Å whose 1s level the defect moves most, up or down. In, Ga and Zn count as bonded to O within 2.65, 2.35 and 2.5 Å, and to H within 2.45, 2.2 and 2.25, and H to O within 1.3. An initial-state shift can have the wrong sign beside a defect: in our first 450 or so defects, r²SCAN's hole added 0.4 to 1.0 eV at a hydroxyl, and took 0.3 to 1.0 eV from a metal with trapped electrons, 0.2 ± 0.1 from a hydride's metal and 0.1 ± 0.2 from an O beside a vacancy. Beside a charged defect that was alone, with no free carriers, the shifts would be roughly 0.2 eV higher for each positive charge and lower for each negative one, which can be 100% of them, and that isn't added. The few drawn atoms leave the zero of the shifts with a hole unsure by about 0.04 eV, or 8% of a shift of 0.5 eV. In five defects' cells, a cutoff of 600 eV or four k-points moved r²SCAN's shifts by at most 0.01 eV, or 2% of their mean size. Between gases, such shifts were within about 5% of those of PySCF with all electrons, though each metal had only two or three gases. No larger cell was tried, and no second code has repeated a film. Against hydroxyls' measured O 1s shifts in eight crystalline hydroxides and oxyhydroxides, r²SCAN's were 14% (0.16 eV) off on average, mostly too small, which passes our bar of 25%. LAK's and HSE06's were 12% off. In amorphous InGaZnO₄, ZnGa₂O₄ and ZnAl₂O₄, seven separations of O 1s from a metal's line, less the same in that metal's own oxide, were 92% (0.23 eV) off in r²SCAN, which misses that bar, though the sources themselves scatter by 0.1 to 0.3 eV. The shifts of metal–metal bonds in GaSe and InSe had the right sign and were 33% too small, but are too few for a test. No shift at a vacancy or a hydride was checked. Sites with no such form, which can be most of them, give no value. Two sites that lead to one form count once, and a quantity is over those that have it in all its methods. The methods share their atoms, so they can agree on a difference that is only the sample's scatter."], "members": [{"member": "In:Ga:Zn = 1:0:2, cooled at 10 K/ps", "note": "Over 24 values, with a standard error of about 0.02. In 22, the form is shallow in r²SCAN, and may ionise in a larger cell. In 24, the form is of a sort that in HSE06 is almost never as stable as charge +1, except in Ga-rich films with no In. In 9, the form lies over another that a wider search found at its site. In 4, the form leaves a lasting rearrangement of the film.", "r²SCAN": -0.03}, {"member": "In:Ga:Zn = 1:1:4, cooled at 10 K/ps", "note": "Over 22 values, with a standard error of about 0.01. In 13, the form is shallow in r²SCAN, and may ionise in a larger cell. In 9, the form lies over another that a wider search found at its site. In 22, the form is of a sort that in HSE06 is almost never as stable as charge +1, except in Ga-rich films with no In. In 6, the form leaves a lasting rearrangement of the film.", "r²SCAN": -0.08}, {"member": "In:Ga:Zn = 0:1:2, cooled at 30 K/ps", "note": "Over 23 values, with a standard error of about 0.02. In 12, the form lies over another that a wider search found at its site. In 23, the form is of a sort that in HSE06 is almost never as stable as charge +1, except in Ga-rich films with no In. In 6, the form is shallow in r²SCAN, and may ionise in a larger cell. In 3, the form leaves a lasting rearrangement of the film."}]}, {"quantity": "the mean over a film of the change from the perfect film in the number of the cell's O with an initial-state shift of over +0.8 eV at charge +1", "methods_and_checks": ["Plane-wave PAW DFT in VASP 6.6.1, with the potentials In_d, Ga_d_GW, Zn, O and H, at 450 eV, in a periodic amorphous cell of about 72 metal atoms, made self-consistent at the one k-point (¼, ¼, ¼). Each run begins with a rough one in PBEsol, which in a charged cell gives a BRMIX warning, as it starts from neutral atoms. Every run is a single point at a structure that r²SCAN relaxed in our DFT code, in a cell that a learned potential had quenched. A defect's structure is a minimum from a search about one site. It needn't be the lowest there, nor its charge the stable one. The cell has one defect for about 100 O, and a uniform background cancels any charge. Its O are matched to the perfect film's by the least movement, which also names any vacant site, and a distance from the defect is from the nearest of that site and its H. r²SCAN and LAK are meta-GGAs, and HSE06 is a screened hybrid. A shift is a core electron's binding energy, as XPS sees it, less its element's mean in the perfect cell. An initial-state shift has no hole, and is that of the depth of r²SCAN's 1s level, for the metals too. A shift with the hole comes from the cost in total energy of taking an electron from one atom's O 1s, In 3d, Ga 2p or Zn 2p shell and out of the cell, while the valence electrons relax, without spin, and the atoms and the other core electrons are held. That cost less the 1s level's depth is set against its mean over eight O, or two atoms of that metal, drawn at random from the perfect cell, and the difference is added to the initial-state shift. A defect's cell is aligned with the perfect one on the levels of the half of the atoms that lie furthest from the defect. The atoms described are any hydroxyl's O, the nearest metal to any H on metal and, where electrons are trapped, the nearby metal or pair of metals whose spheres gain most s electrons in r²SCAN. Beside an H, those must also match the metals that hold the electrons in our DFT code. If that leaves no O or no metal, the most changed one is added, which is that within 4 Å whose 1s level the defect moves most, up or down. In, Ga and Zn count as bonded to O within 2.65, 2.35 and 2.5 Å, and to H within 2.45, 2.2 and 2.25, and H to O within 1.3. An initial-state shift can have the wrong sign beside a defect: in our first 450 or so defects, r²SCAN's hole added 0.4 to 1.0 eV at a hydroxyl, and took 0.3 to 1.0 eV from a metal with trapped electrons, 0.2 ± 0.1 from a hydride's metal and 0.1 ± 0.2 from an O beside a vacancy. Beside a charged defect that was alone, with no free carriers, the shifts would be roughly 0.2 eV higher for each positive charge and lower for each negative one, which can be 100% of them, and that isn't added. The few drawn atoms leave the zero of the shifts with a hole unsure by about 0.04 eV, or 8% of a shift of 0.5 eV. In five defects' cells, a cutoff of 600 eV or four k-points moved r²SCAN's shifts by at most 0.01 eV, or 2% of their mean size. Between gases, such shifts were within about 5% of those of PySCF with all electrons, though each metal had only two or three gases. No larger cell was tried, and no second code has repeated a film. Against hydroxyls' measured O 1s shifts in eight crystalline hydroxides and oxyhydroxides, r²SCAN's were 14% (0.16 eV) off on average, mostly too small, which passes our bar of 25%. LAK's and HSE06's were 12% off. In amorphous InGaZnO₄, ZnGa₂O₄ and ZnAl₂O₄, seven separations of O 1s from a metal's line, less the same in that metal's own oxide, were 92% (0.23 eV) off in r²SCAN, which misses that bar, though the sources themselves scatter by 0.1 to 0.3 eV. The shifts of metal–metal bonds in GaSe and InSe had the right sign and were 33% too small, but are too few for a test. No shift at a vacancy or a hydride was checked. Sites with no such form, which can be most of them, give no value. Two sites that lead to one form count once, and a quantity is over those that have it in all its methods. The methods share their atoms, so they can agree on a difference that is only the sample's scatter."], "members": [{"member": "In:Ga:Zn = 1:0:2, cooled at 10 K/ps", "note": "Over 21 values, with a standard error of about 0.05. In 4, the form leaves a lasting rearrangement of the film.", "r²SCAN": 0.05}, {"member": "In:Ga:Zn = 1:1:4, cooled at 10 K/ps", "note": "Over 18 values, with a standard error of about 0.27. In 4, the form leaves a lasting rearrangement of the film.", "r²SCAN": 0.39}, {"member": "In:Ga:Zn = 0:1:2, cooled at 30 K/ps", "note": "Over 21 values, with a standard error of about 0.33. In 7, the form leaves a lasting rearrangement of the film. In 1, the form lies over another that a wider search found at its site."}]}, {"quantity": "the mean over a film of the change from the perfect film in the number of the cell's O with an initial-state shift of over +0.8 eV at charge −1 (with two electrons trapped on metals)", "methods_and_checks": ["Plane-wave PAW DFT in VASP 6.6.1, with the potentials In_d, Ga_d_GW, Zn, O and H, at 450 eV, in a periodic amorphous cell of about 72 metal atoms, made self-consistent at the one k-point (¼, ¼, ¼). Each run begins with a rough one in PBEsol, which in a charged cell gives a BRMIX warning, as it starts from neutral atoms. Every run is a single point at a structure that r²SCAN relaxed in our DFT code, in a cell that a learned potential had quenched. A defect's structure is a minimum from a search about one site. It needn't be the lowest there, nor its charge the stable one. The cell has one defect for about 100 O, and a uniform background cancels any charge. Its O are matched to the perfect film's by the least movement, which also names any vacant site, and a distance from the defect is from the nearest of that site and its H. r²SCAN and LAK are meta-GGAs, and HSE06 is a screened hybrid. A shift is a core electron's binding energy, as XPS sees it, less its element's mean in the perfect cell. An initial-state shift has no hole, and is that of the depth of r²SCAN's 1s level, for the metals too. A shift with the hole comes from the cost in total energy of taking an electron from one atom's O 1s, In 3d, Ga 2p or Zn 2p shell and out of the cell, while the valence electrons relax, without spin, and the atoms and the other core electrons are held. That cost less the 1s level's depth is set against its mean over eight O, or two atoms of that metal, drawn at random from the perfect cell, and the difference is added to the initial-state shift. A defect's cell is aligned with the perfect one on the levels of the half of the atoms that lie furthest from the defect. The atoms described are any hydroxyl's O, the nearest metal to any H on metal and, where electrons are trapped, the nearby metal or pair of metals whose spheres gain most s electrons in r²SCAN. Beside an H, those must also match the metals that hold the electrons in our DFT code. If that leaves no O or no metal, the most changed one is added, which is that within 4 Å whose 1s level the defect moves most, up or down. In, Ga and Zn count as bonded to O within 2.65, 2.35 and 2.5 Å, and to H within 2.45, 2.2 and 2.25, and H to O within 1.3. An initial-state shift can have the wrong sign beside a defect: in our first 450 or so defects, r²SCAN's hole added 0.4 to 1.0 eV at a hydroxyl, and took 0.3 to 1.0 eV from a metal with trapped electrons, 0.2 ± 0.1 from a hydride's metal and 0.1 ± 0.2 from an O beside a vacancy. Beside a charged defect that was alone, with no free carriers, the shifts would be roughly 0.2 eV higher for each positive charge and lower for each negative one, which can be 100% of them, and that isn't added. The few drawn atoms leave the zero of the shifts with a hole unsure by about 0.04 eV, or 8% of a shift of 0.5 eV. In five defects' cells, a cutoff of 600 eV or four k-points moved r²SCAN's shifts by at most 0.01 eV, or 2% of their mean size. Between gases, such shifts were within about 5% of those of PySCF with all electrons, though each metal had only two or three gases. No larger cell was tried, and no second code has repeated a film. Against hydroxyls' measured O 1s shifts in eight crystalline hydroxides and oxyhydroxides, r²SCAN's were 14% (0.16 eV) off on average, mostly too small, which passes our bar of 25%. LAK's and HSE06's were 12% off. In amorphous InGaZnO₄, ZnGa₂O₄ and ZnAl₂O₄, seven separations of O 1s from a metal's line, less the same in that metal's own oxide, were 92% (0.23 eV) off in r²SCAN, which misses that bar, though the sources themselves scatter by 0.1 to 0.3 eV. The shifts of metal–metal bonds in GaSe and InSe had the right sign and were 33% too small, but are too few for a test. No shift at a vacancy or a hydride was checked. Sites with no such form, which can be most of them, give no value. Two sites that lead to one form count once, and a quantity is over those that have it in all its methods. The methods share their atoms, so they can agree on a difference that is only the sample's scatter."], "members": [{"member": "In:Ga:Zn = 1:0:2, cooled at 10 K/ps", "note": "Over 24 values, with a standard error of about 0.06. In 22, the form is shallow in r²SCAN, and may ionise in a larger cell. In 24, the form is of a sort that in HSE06 is almost never as stable as charge +1, except in Ga-rich films with no In. In 9, the form lies over another that a wider search found at its site. In 4, the form leaves a lasting rearrangement of the film.", "r²SCAN": 0.08}, {"member": "In:Ga:Zn = 1:1:4, cooled at 10 K/ps", "note": "Over 22 values, with a standard error of about 0.16. In 13, the form is shallow in r²SCAN, and may ionise in a larger cell. In 9, the form lies over another that a wider search found at its site. In 22, the form is of a sort that in HSE06 is almost never as stable as charge +1, except in Ga-rich films with no In. In 6, the form leaves a lasting rearrangement of the film."}, {"member": "In:Ga:Zn = 0:1:2, cooled at 30 K/ps", "note": "Over 23 values, with a standard error of about 0.17. In 12, the form lies over another that a wider search found at its site. In 23, the form is of a sort that in HSE06 is almost never as stable as charge +1, except in Ga-rich films with no In. In 6, the form is shallow in r²SCAN, and may ionise in a larger cell. In 3, the form leaves a lasting rearrangement of the film.", "r²SCAN": -0.65}]}, {"quantity": "the mean over a film of the Ga 2p shift of a metal with a share of the trapped electrons at charge −1 (with two electrons trapped on metals), with the hole, in eV", "methods_and_checks": ["Plane-wave PAW DFT in VASP 6.6.1, with the potentials In_d, Ga_d_GW, Zn, O and H, at 450 eV, in a periodic amorphous cell of about 72 metal atoms, made self-consistent at the one k-point (¼, ¼, ¼). Each run begins with a rough one in PBEsol, which in a charged cell gives a BRMIX warning, as it starts from neutral atoms. Every run is a single point at a structure that r²SCAN relaxed in our DFT code, in a cell that a learned potential had quenched. A defect's structure is a minimum from a search about one site. It needn't be the lowest there, nor its charge the stable one. The cell has one defect for about 100 O, and a uniform background cancels any charge. Its O are matched to the perfect film's by the least movement, which also names any vacant site, and a distance from the defect is from the nearest of that site and its H. r²SCAN and LAK are meta-GGAs, and HSE06 is a screened hybrid. A shift is a core electron's binding energy, as XPS sees it, less its element's mean in the perfect cell. An initial-state shift has no hole, and is that of the depth of r²SCAN's 1s level, for the metals too. A shift with the hole comes from the cost in total energy of taking an electron from one atom's O 1s, In 3d, Ga 2p or Zn 2p shell and out of the cell, while the valence electrons relax, without spin, and the atoms and the other core electrons are held. That cost less the 1s level's depth is set against its mean over eight O, or two atoms of that metal, drawn at random from the perfect cell, and the difference is added to the initial-state shift. A defect's cell is aligned with the perfect one on the levels of the half of the atoms that lie furthest from the defect. The atoms described are any hydroxyl's O, the nearest metal to any H on metal and, where electrons are trapped, the nearby metal or pair of metals whose spheres gain most s electrons in r²SCAN. Beside an H, those must also match the metals that hold the electrons in our DFT code. If that leaves no O or no metal, the most changed one is added, which is that within 4 Å whose 1s level the defect moves most, up or down. In, Ga and Zn count as bonded to O within 2.65, 2.35 and 2.5 Å, and to H within 2.45, 2.2 and 2.25, and H to O within 1.3. An initial-state shift can have the wrong sign beside a defect: in our first 450 or so defects, r²SCAN's hole added 0.4 to 1.0 eV at a hydroxyl, and took 0.3 to 1.0 eV from a metal with trapped electrons, 0.2 ± 0.1 from a hydride's metal and 0.1 ± 0.2 from an O beside a vacancy. Beside a charged defect that was alone, with no free carriers, the shifts would be roughly 0.2 eV higher for each positive charge and lower for each negative one, which can be 100% of them, and that isn't added. The few drawn atoms leave the zero of the shifts with a hole unsure by about 0.04 eV, or 8% of a shift of 0.5 eV. In five defects' cells, a cutoff of 600 eV or four k-points moved r²SCAN's shifts by at most 0.01 eV, or 2% of their mean size. Between gases, such shifts were within about 5% of those of PySCF with all electrons, though each metal had only two or three gases. No larger cell was tried, and no second code has repeated a film. Against hydroxyls' measured O 1s shifts in eight crystalline hydroxides and oxyhydroxides, r²SCAN's were 14% (0.16 eV) off on average, mostly too small, which passes our bar of 25%. LAK's and HSE06's were 12% off. In amorphous InGaZnO₄, ZnGa₂O₄ and ZnAl₂O₄, seven separations of O 1s from a metal's line, less the same in that metal's own oxide, were 92% (0.23 eV) off in r²SCAN, which misses that bar, though the sources themselves scatter by 0.1 to 0.3 eV. The shifts of metal–metal bonds in GaSe and InSe had the right sign and were 33% too small, but are too few for a test. No shift at a vacancy or a hydride was checked. Sites with no such form, which can be most of them, give no value. Two sites that lead to one form count once, and a quantity is over those that have it in all its methods. The methods share their atoms, so they can agree on a difference that is only the sample's scatter."], "members": [{"member": "In:Ga:Zn = 1:1:4, cooled at 10 K/ps", "note": "Over 7 values, with a standard error of about 0.18. In 3, the form is shallow in r²SCAN, and may ionise in a larger cell. In 4, the form lies over another that a wider search found at its site. In 7, the form is of a sort that in HSE06 is almost never as stable as charge +1, except in Ga-rich films with no In. In 1, the form leaves a lasting rearrangement of the film.", "r²SCAN": -0.52, "LAK": -0.54, "HSE06": -0.57}, {"member": "In:Ga:Zn = 0:1:2, cooled at 30 K/ps", "note": "Over 18 values, with a standard error of about 0.08. In 7, the form lies over another that a wider search found at its site. In 18, the form is of a sort that in HSE06 is almost never as stable as charge +1, except in Ga-rich films with no In. In 4, the form is shallow in r²SCAN, and may ionise in a larger cell. In 3, the form leaves a lasting rearrangement of the film.", "HSE06": -0.6}]}, {"quantity": "the mean over a film of the Ga 2p shift of the nearest metal to an H on metal at charge +1, with the hole, in eV", "methods_and_checks": ["Plane-wave PAW DFT in VASP 6.6.1, with the potentials In_d, Ga_d_GW, Zn, O and H, at 450 eV, in a periodic amorphous cell of about 72 metal atoms, made self-consistent at the one k-point (¼, ¼, ¼). Each run begins with a rough one in PBEsol, which in a charged cell gives a BRMIX warning, as it starts from neutral atoms. Every run is a single point at a structure that r²SCAN relaxed in our DFT code, in a cell that a learned potential had quenched. A defect's structure is a minimum from a search about one site. It needn't be the lowest there, nor its charge the stable one. The cell has one defect for about 100 O, and a uniform background cancels any charge. Its O are matched to the perfect film's by the least movement, which also names any vacant site, and a distance from the defect is from the nearest of that site and its H. r²SCAN and LAK are meta-GGAs, and HSE06 is a screened hybrid. A shift is a core electron's binding energy, as XPS sees it, less its element's mean in the perfect cell. An initial-state shift has no hole, and is that of the depth of r²SCAN's 1s level, for the metals too. A shift with the hole comes from the cost in total energy of taking an electron from one atom's O 1s, In 3d, Ga 2p or Zn 2p shell and out of the cell, while the valence electrons relax, without spin, and the atoms and the other core electrons are held. That cost less the 1s level's depth is set against its mean over eight O, or two atoms of that metal, drawn at random from the perfect cell, and the difference is added to the initial-state shift. A defect's cell is aligned with the perfect one on the levels of the half of the atoms that lie furthest from the defect. The atoms described are any hydroxyl's O, the nearest metal to any H on metal and, where electrons are trapped, the nearby metal or pair of metals whose spheres gain most s electrons in r²SCAN. Beside an H, those must also match the metals that hold the electrons in our DFT code. If that leaves no O or no metal, the most changed one is added, which is that within 4 Å whose 1s level the defect moves most, up or down. In, Ga and Zn count as bonded to O within 2.65, 2.35 and 2.5 Å, and to H within 2.45, 2.2 and 2.25, and H to O within 1.3. An initial-state shift can have the wrong sign beside a defect: in our first 450 or so defects, r²SCAN's hole added 0.4 to 1.0 eV at a hydroxyl, and took 0.3 to 1.0 eV from a metal with trapped electrons, 0.2 ± 0.1 from a hydride's metal and 0.1 ± 0.2 from an O beside a vacancy. Beside a charged defect that was alone, with no free carriers, the shifts would be roughly 0.2 eV higher for each positive charge and lower for each negative one, which can be 100% of them, and that isn't added. The few drawn atoms leave the zero of the shifts with a hole unsure by about 0.04 eV, or 8% of a shift of 0.5 eV. In five defects' cells, a cutoff of 600 eV or four k-points moved r²SCAN's shifts by at most 0.01 eV, or 2% of their mean size. Between gases, such shifts were within about 5% of those of PySCF with all electrons, though each metal had only two or three gases. No larger cell was tried, and no second code has repeated a film. Against hydroxyls' measured O 1s shifts in eight crystalline hydroxides and oxyhydroxides, r²SCAN's were 14% (0.16 eV) off on average, mostly too small, which passes our bar of 25%. LAK's and HSE06's were 12% off. In amorphous InGaZnO₄, ZnGa₂O₄ and ZnAl₂O₄, seven separations of O 1s from a metal's line, less the same in that metal's own oxide, were 92% (0.23 eV) off in r²SCAN, which misses that bar, though the sources themselves scatter by 0.1 to 0.3 eV. The shifts of metal–metal bonds in GaSe and InSe had the right sign and were 33% too small, but are too few for a test. No shift at a vacancy or a hydride was checked. Sites with no such form, which can be most of them, give no value. Two sites that lead to one form count once, and a quantity is over those that have it in all its methods. The methods share their atoms, so they can agree on a difference that is only the sample's scatter."], "members": [{"member": "In:Ga:Zn = 1:1:4, cooled at 10 K/ps", "note": "Over 8 values, with a standard error of about 0.07. In 2, the form leaves a lasting rearrangement of the film.", "r²SCAN": 0.35, "LAK": 0.36, "HSE06": 0.38}, {"member": "In:Ga:Zn = 0:1:2, cooled at 30 K/ps", "note": "Over 16 values, with a standard error of about 0.06. In 5, the form leaves a lasting rearrangement of the film.", "LAK": 0.26, "HSE06": 0.27}]}, {"quantity": "the mean over a film of the Ga 2p shift of the nearest metal to an H on metal at charge −1 (with two electrons trapped on metals), with the hole, in eV", "methods_and_checks": ["Plane-wave PAW DFT in VASP 6.6.1, with the potentials In_d, Ga_d_GW, Zn, O and H, at 450 eV, in a periodic amorphous cell of about 72 metal atoms, made self-consistent at the one k-point (¼, ¼, ¼). Each run begins with a rough one in PBEsol, which in a charged cell gives a BRMIX warning, as it starts from neutral atoms. Every run is a single point at a structure that r²SCAN relaxed in our DFT code, in a cell that a learned potential had quenched. A defect's structure is a minimum from a search about one site. It needn't be the lowest there, nor its charge the stable one. The cell has one defect for about 100 O, and a uniform background cancels any charge. Its O are matched to the perfect film's by the least movement, which also names any vacant site, and a distance from the defect is from the nearest of that site and its H. r²SCAN and LAK are meta-GGAs, and HSE06 is a screened hybrid. A shift is a core electron's binding energy, as XPS sees it, less its element's mean in the perfect cell. An initial-state shift has no hole, and is that of the depth of r²SCAN's 1s level, for the metals too. A shift with the hole comes from the cost in total energy of taking an electron from one atom's O 1s, In 3d, Ga 2p or Zn 2p shell and out of the cell, while the valence electrons relax, without spin, and the atoms and the other core electrons are held. That cost less the 1s level's depth is set against its mean over eight O, or two atoms of that metal, drawn at random from the perfect cell, and the difference is added to the initial-state shift. A defect's cell is aligned with the perfect one on the levels of the half of the atoms that lie furthest from the defect. The atoms described are any hydroxyl's O, the nearest metal to any H on metal and, where electrons are trapped, the nearby metal or pair of metals whose spheres gain most s electrons in r²SCAN. Beside an H, those must also match the metals that hold the electrons in our DFT code. If that leaves no O or no metal, the most changed one is added, which is that within 4 Å whose 1s level the defect moves most, up or down. In, Ga and Zn count as bonded to O within 2.65, 2.35 and 2.5 Å, and to H within 2.45, 2.2 and 2.25, and H to O within 1.3. An initial-state shift can have the wrong sign beside a defect: in our first 450 or so defects, r²SCAN's hole added 0.4 to 1.0 eV at a hydroxyl, and took 0.3 to 1.0 eV from a metal with trapped electrons, 0.2 ± 0.1 from a hydride's metal and 0.1 ± 0.2 from an O beside a vacancy. Beside a charged defect that was alone, with no free carriers, the shifts would be roughly 0.2 eV higher for each positive charge and lower for each negative one, which can be 100% of them, and that isn't added. The few drawn atoms leave the zero of the shifts with a hole unsure by about 0.04 eV, or 8% of a shift of 0.5 eV. In five defects' cells, a cutoff of 600 eV or four k-points moved r²SCAN's shifts by at most 0.01 eV, or 2% of their mean size. Between gases, such shifts were within about 5% of those of PySCF with all electrons, though each metal had only two or three gases. No larger cell was tried, and no second code has repeated a film. Against hydroxyls' measured O 1s shifts in eight crystalline hydroxides and oxyhydroxides, r²SCAN's were 14% (0.16 eV) off on average, mostly too small, which passes our bar of 25%. LAK's and HSE06's were 12% off. In amorphous InGaZnO₄, ZnGa₂O₄ and ZnAl₂O₄, seven separations of O 1s from a metal's line, less the same in that metal's own oxide, were 92% (0.23 eV) off in r²SCAN, which misses that bar, though the sources themselves scatter by 0.1 to 0.3 eV. The shifts of metal–metal bonds in GaSe and InSe had the right sign and were 33% too small, but are too few for a test. No shift at a vacancy or a hydride was checked. Sites with no such form, which can be most of them, give no value. Two sites that lead to one form count once, and a quantity is over those that have it in all its methods. The methods share their atoms, so they can agree on a difference that is only the sample's scatter."], "members": [{"member": "In:Ga:Zn = 1:1:4, cooled at 10 K/ps", "note": "Over 5 values, with a standard error of about 0.10. In 4, the form is shallow in r²SCAN, and may ionise in a larger cell. In 2, the form lies over another that a wider search found at its site. In 5, the form is of a sort that in HSE06 is almost never as stable as charge +1, except in Ga-rich films with no In. In 2, the form leaves a lasting rearrangement of the film.", "r²SCAN": 0.05, "LAK": 0.03, "HSE06": 0.03}, {"member": "In:Ga:Zn = 0:1:2, cooled at 30 K/ps", "note": "Over 10 values, with a standard error of about 0.12. In 5, the form lies over another that a wider search found at its site. In 10, the form is of a sort that in HSE06 is almost never as stable as charge +1, except in Ga-rich films with no In. In 1, the form leaves a lasting rearrangement of the film. In 2, the form is shallow in r²SCAN, and may ionise in a larger cell.", "r²SCAN": -0.09, "LAK": -0.09}]}]}